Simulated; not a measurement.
{"formula": "K4ThSe4", "space_group": "C2/m", "property": "band gap", "method": {"name": "HSE06, without phonons or spin–orbit coupling, but for the values that name the coupling", "program": "our DFT code", "known_error": "In our tests on 150 semiconductors to which it gave 1 to 4 eV, HSE06 missed the measured gap by 0.3 eV on average, and was up to about 1 eV too narrow in ionic ones."}, "notes": ["The change that spin–orbit coupling makes to the gap is from HSE06 made self-consistent with it.", "Coordinates of k are in the reciprocal axes of the conventional cell."], "structure": {"cell": {"a": 15.48, "b": 4.494, "c": 10.925, "beta": 120.47}, "sites": [["K", "4i", 0.2055, 0, 0.8293], ["K", "4i", 0.3706, 0, 0.5934], ["Th", "2a", 0, 0, 0], ["Se", "4i", 0.1909, 0, 0.2624], ["Se", "4i", 0.4286, 0, 0.1072]], "relaxed_in": "r²SCAN+rVV10", "starting_structure": "a calculated one from the Alexandria database"}, "values": {"band_gap_eV": 2.71, "gap_type": "direct", "valence_top_at": "Γ", "conduction_bottom_at": "Γ", "least_direct_gap_eV": 2.71, "band_gap_with_spin_orbit_eV": 2.66, "least_direct_gap_with_spin_orbit_eV": 2.66}, "ground_state": {"method": "r²SCAN+rVV10", "program": "our DFT code", "energy_above_hull_meV_per_atom": 67, "band_gap_eV": 2.01, "band_gap_with_spin_orbit_eV": 1.98, "magnetic_order": "none"}, "repeats": [{"of": "relaxation and ground state", "report": ["VASP relaxed K₄ThSe₄ again in r²SCAN+rVV10, from our DFT code's structure but with its own starting spins, with VASP's own PAW files and energies of the elements. Our DFT code's values are in brackets.", "It has space group C2/m, with a = 15.484 Å (15.480 Å), b = 4.496 Å (4.494 Å), c = 10.918 Å (10.925 Å), β = 120.46° (120.47°), and no atom shifted by more than 0.004 Å within the cell.", "Formation energy: −1.603 eV per atom (−1.598).", "Volume: 36.40 Å³ per atom (36.39).", "Gap in HSE06: 2.71 eV (2.71).", "Gap in r²SCAN+rVV10: 2.01 eV (2.01).", "For the gap, VASP ran HSE06 on a coarse k-mesh. Its gap is corrected by the change in our DFT code's from that mesh to the ground state's, which is under 0.01 eV."], "run_times": {"this_calculation": ["The learned potential PET-OMat, finite-difference Hessian to precondition DFT's relaxation, 2 runs (9 atoms): 7 s each on 4 vCPUs (AMD EPYC).", "Our DFT code, HSE06 single point with band energies (9 atoms, 10 k-points, bands at 2 k-points): 13 s on 16 vCPUs (Intel Xeon)."]}}], "notes_on_the_results": {"notes": ["The valence bands are as high at the zone-boundary point k = (0, 0, 0.5), to within 0.01 eV."]}, "run_times": {"this_property": ["Our DFT code, HSE06 single point with band energies, 2 runs (9 atoms): 11 s (16 k-points, bands at 1 k-point) and 17 s (30 k-points, bands at 5 k-points) on 16 vCPUs (Intel Xeon).", "Our DFT code, HSE06+SOC single point with band energies (9 atoms, 16 k-points, bands at 1 k-point): 90 s on 16 vCPUs (Intel Xeon).", "Together these used 31 vCPU-minutes."]}}